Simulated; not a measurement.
{"formula": "Na3Ca2UTe6", "space_group": "C2/m", "property": "relaxed structure and formation energy", "method": {"name": "r²SCAN+rVV10", "program": "dft", "known_error": "On compounds of Pa to Cm in our tests, with or without rVV10, it missed over 50 measured formation enthalpies by 0.07 to 0.08 eV per atom and 147 volumes by 2.2% on average. Its competing phases and elements may have used any of our builds. Put on one zero, their energies agreed within 0.13 meV per atom in nine of ten, but about one magnetic run in fifty ended in another state."}, "notes": ["A learned potential took the relaxation's first steps, and DFT finished it. No distortion of lower symmetry was looked for, except any that an order of spins or orbitals brings, so the crystal may be unstable against one.", "The values with spin–orbit coupling rest on a further run, with no atom moved and the spins started along c. All the others leave it out. With Pa to Cm we haven't tested the coupling's effect on the formation energy against measurement, and it can differ much between functionals and between programs.", "The hull is built from a list of measured and predicted phases of these elements, in the same method. Most of those were relaxed by a learned potential and then loosely by DFT, which in a few left the potential's cell as it was.", "In our tests the cohesive energies of Th to Cm missed by up to 1 eV per atom.", "A label such as Na1 counts that element's sites, in the structure's order.", "The formation energy is relative to bcc Na, fcc Ca, α-U and trigonal Te.", "Our list of phases has no other structure of this formula, so none was compared.", "A partly filled 5f shell has several states in r²SCAN, and a calculation can end in one that is up to 0.1 eV per atom above the lowest, with another gap and another ranking of the magnetic orders.", "The moments on uranium are the spins alone, without the orbital moment, which opposes the spin and is usually as large or larger. The real moments on uranium, and their order, may be quite different, or they may vanish.", "Uranium has no stable isotope, so this crystal is radioactive.", "Its gap is called direct or indirect in the zone of the magnetic cell, which is twice as large as the crystal's primitive cell and folds its bands.", "With moments on an open 5f shell, the gap in r²SCAN+rVV10 was typically one to two thirds of HSE06's in our tests, both without spin–orbit coupling, which may narrow them.", "r²SCAN+rVV10 can choose the wrong magnetic order, or give one to a crystal that really has none."], "values": {"formation_energy_eV_per_atom": -1.346, "energy_above_hull_meV_per_atom": 0, "cohesive_energy_eV_per_atom": 3.75, "band_gap_eV": 1.03, "gap_is_direct": false, "least_direct_gap_eV": 1.08, "density_g_per_cm3": 5.04, "volume_Å3_per_atom": 31.67, "magnetic_order": "antiferromagnetic", "kind_of_order_is_decided_in_this_method": true, "net_moment_μB_per_formula_unit": 0.0, "formation_energy_with_spin_orbit_eV_per_atom": -1.354, "band_gap_with_spin_orbit_eV": 0.97, "dimensions_of_bonding": 3, "is_polar": false, "nearest_neighbours_Å": {"U–Te": 3.0, "Ca–Te": 3.15, "Na–Te": 3.18}, "neighbours": {"Na1": "6 Te (4 at 3.18 and 2 at 3.33 Å) [NaTe₆ octahedron, angles 84 to 96°]", "Na2": "6 Te (2 at 3.18, 2 at 3.21 and 2 at 3.28 Å) [NaTe₆ octahedron, angles 83 to 94°]", "Ca": "6 Te (2 at 3.15 and 4 at 3.16 Å) [CaTe₆ octahedron, angles 85 to 93°]", "U": "6 Te (2 at 3.00 and 4 at 3.01 Å) [UTe₆ octahedron]", "Te1": "1 U at 3.00 Å, 2 Ca at 3.15 Å and 3 Na (2 at 3.21 and 1 at 3.33 Å)", "Te2": "1 U at 3.01 Å, 2 Ca at 3.16 Å and 3 Na (2 at 3.18 and 1 at 3.28 Å)"}, "lowest_mixture_of_other_formulas": [{"formula": "Na2UTe3", "space_group": "C2/m", "share_of_atoms": 0.5, "formation_energy_eV_per_atom": -1.124, "structure_is_by_analogy": true}, {"formula": "CaTe", "space_group": "Fm-3m", "share_of_atoms": 0.333, "formation_energy_eV_per_atom": -1.927, "structure_is_from": "the Materials Project"}, {"formula": "Na2Te", "space_group": "Fm-3m", "share_of_atoms": 0.1, "formation_energy_eV_per_atom": -1.104, "structure_is_from": "the Materials Project"}, {"formula": "NaTe3", "space_group": "P-3c1", "share_of_atoms": 0.067, "formation_energy_eV_per_atom": -0.471, "structure_is_from": "the Materials Project"}], "energy_above_that_mixture_meV_per_atom": -1}, "structure": {"cell": {"a": 7.718, "b": 13.366, "c": 7.805, "beta": 109.29}, "sites": [["Na", "2a", 0, 0, 0], ["Na", "4g", 0, 0.3302, 0], ["Ca", "4h", 0, 0.1665, 0.5], ["U", "2d", 0, 0.5, 0.5], ["Te", "4i", 0.2615, 0, 0.7353], ["Te", "8j", 0.238, 0.3408, 0.7372]], "relaxed_in": "r²SCAN+rVV10", "before_relaxation": {"source": "a calculated one from the Alexandria database", "space_group": "C2/m", "cell": {"a": 7.779, "b": 13.477, "c": 7.925, "beta": 109.16}, "sites": [["Na", "2a", 0, 0, 0], ["Na", "4g", 0, 0.3296, 0], ["Ca", "4h", 0, 0.1665, 0.5], ["U", "2d", 0, 0.5, 0.5], ["Te", "4i", 0.2622, 0, 0.7318], ["Te", "8j", 0.2362, 0.3416, 0.7338]]}}, "notes_on_the_results": {"notes": ["Through its 6 Te, each Na shares edges with 6 Na, 4 Ca and 2 U, and corners with 4 Ca and 2 U. Through its 6 Te, Ca shares edges with 6 Na, 3 Ca and 3 U, and corners with 6 Na. Through its 6 Te, U shares edges with 6 Na and 6 Ca, and corners with 6 Na.", "The relaxed crystal is itself among the listed phases, one from Alexandria."]}, "run_times": {"relaxation_and_ground_state": ["The learned potential PET-OMat, first guess at the structure, which DFT may not use (12 atoms): 10 s on 4 vCPUs (Intel Xeon).", "r²SCAN+rVV10 single point, 2 runs (12 atoms): 14 s (60 k-points, light settings) and 25 s (3×3×3 k-mesh, spin-polarised) on 4 vCPUs (Intel Xeon).", "r²SCAN+rVV10 single point, 11 runs (spin-polarised): from 6 s (12 atoms, 60 k-points, light settings) to 33 s (24 atoms, 75 k-points) on 16 vCPUs, summing to 3.4 min.", "r²SCAN+rVV10 relaxation (12 atoms, 60 k-points, spin-polarised, 6 steps): 1.7 min on 16 vCPUs (Intel Xeon).", "r²SCAN+rVV10 single point with band energies, 4 runs (24 atoms, spin-polarised): from 30 s (8 k-points, bands at 12 k-points) to 3.0 min (75 k-points, bands at 107 k-points) on 16 vCPUs, summing to 6.3 min.", "r²SCAN+rVV10+SOC single point with band energies (24 atoms, 8 k-points, bands at 12 k-points): 82 s on 16 vCPUs (Intel Xeon).", "Together these used 3.5 vCPU-hours."]}}